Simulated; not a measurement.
{"formula": "CaRhCu4", "space_group": "F-43m", "property": "orbital make-up of the electronic states", "method": {"name": "r²SCAN, with Löwdin's projections of the states", "program": "our DFT code", "known_error": "In our tests on 61 crystals, our DFT code and VASP agreed within 0.05 eV on a centre and 1 point on a share nine times in ten, but another choice of orbitals often changes a share by 10 to 60% of itself, and typically moves a centre by 0.1 eV, or by 0.3 for an early metal's d and 0.7 for a metal's p."}, "notes": ["Our DFT code projects the states on free atoms' orbitals, made orthogonal by Löwdin's method, and our own script averages over energy, so counts and shares are approximate.", "A shell's centre is the mean energy of the middle 80% of its filled states, over all its element's atoms, and its marks are the means around their 10% and 90% points. Its count includes its share of the bonds, so a formally empty shell has one too.", "Energies are from the Fermi level, and states are counted down to −12 eV. A shell may have gaps between its marks, so its centre is a mean and needn't be a level. Weight in a distant band can pull a mark far out, and the centre too.", "Densities of states are of both spins, and are converged to about 5%, except beside narrow peaks and in dips. Those at the Fermi level are averaged over about 0.1 eV, so beside a steep edge they take in its tail.", "The rest of the states lies in shells that aren't named, such as most elements' outer s, or in no orbital, as between the atoms. Most metals' empty p shells aren't projected on, so their neighbours' counts and shares take in part of that weight.", "The empty d shell of Ca is projected on for the shares, and not for the counts.", "The d shell of Ca is wide enough to take in part of the neighbours' states, so its weight at the Fermi level can be too high."], "structure": {"cell": {"a": 6.965}, "sites": [["Ca", "4a", 0, 0, 0], ["Rh", "4c", 0.25, 0.25, 0.25], ["Cu", "16e", 0.6242, 0.6242, 0.6242]], "relaxed_in": "r²SCAN", "starting_structure": "a calculated one from the Alexandria database"}, "values": {"filled_shells": {"Rh 4d": {"electrons_per_atom": 8.8, "centre_eV": -1.55, "lower_mark_eV": -3.7, "upper_mark_eV": -0.7}, "Cu 3d": {"electrons_per_atom": 9.8, "centre_eV": -2.99, "lower_mark_eV": -4.2, "upper_mark_eV": -1.7}}, "states_at_the_fermi_level_per_eV_per_atom": 0.39, "mean_states_per_eV_per_atom_in_ranges_from_the_fermi_level": {"−1.5 to 0 eV": 1.06, "−0.3 to 0 eV": 0.37, "0 to 0.3 eV": 0.38, "0 to 1.5 eV": 0.44}, "shares_at_the_fermi_level_percent": {"Rh 4d": 45, "Cu 3d": 13, "Ca 3d": 9, "the rest": 32}, "states_at_the_fermi_level_per_eV_per_atom_of_its_element": {"Ca 3d": 0.21, "Rh 4d": 1.05, "Cu 3d": 0.078}}, "ground_state": {"method": "r²SCAN", "program": "our DFT code", "energy_above_hull_meV_per_atom": 95, "magnetic_order": "none"}, "notes_on_the_results": {"notes": ["Within 1.5 eV of the Fermi level the density of states, per eV and atom and averaged over about 0.1 eV, is highest (2.96) at −1.00 eV. It stays above half of that from −1.18 to −0.78 eV. Within 1.5 eV of the Fermi level it is lowest (0.26) at −0.55 eV."]}, "run_times": {"this_property": ["Our DFT code, r²SCAN single point with density of states, 2 runs (6 atoms, 9×9×9 k-mesh, 16×16×16 k-mesh for the density of states): 18 to 19 s each on 4 vCPUs (AMD EPYC).", "Of these, the runs added for the analysis of the shells (methods run: r²SCAN) used 76 vCPU-seconds.", "Of these, the runs added for the analysis of the Fermi level (methods run: r²SCAN) used 72 vCPU-seconds.", "A calculation may also rest on runs that weren't added for it."]}}